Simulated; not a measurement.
{"molecule": "Pd(PMe3)", "what": "How (trimethylphosphine)palladium ionises, takes up an electron and breaks into ions, in the gas", "formula": "C3H9PPd", "ligands": {"PMe3": "trimethylphosphine"}, "about": "Each species is calculated as one molecule in vacuum, in its lowest form found. Molecules are chosen to fill series, and some have never been made.", "series": ["The ions of M(PMe3), in the gas", "The ions of PdL (L neutral), in the gas", "Ions by the loss of PMe3 from M(PMe3), in the gas", "Ions by the loss of L from PdL (L neutral), in the gas"], "method": {"program": "PySCF 2.15.1, with density fitting. Our own code converges most of its orbitals, by direct minimisation, moves the atoms, and does some of its sums in a faster order.", "structures": "Relaxed in ωB97X-D3(BJ) and def2-TZVP (def2-SVP on C and H past 12 atoms), with core potentials beyond Kr, and with diffuse s and p functions for an anion. Differences of its forces gave the harmonic vibrations. Hirshfeld's charges and spins rest on spherical, spin-restricted Hartree–Fock atoms in their ground configurations, with fractional fillings.", "search": "A neutral's shapes, conformers and spins were searched with the learned potential OrbMol-v2, and then with DFT. Each ion was relaxed in its likely spins, first in def2-SVP, from the neutral's structure, from forms that the potential proposed and, with up to 8 atoms, from stretched and bent ones. It's the lowest form that any start reached, even if its bonds changed. Other isomers weren't searched for, and may lie lower.", "energies": "Differences of single points on those structures, with all electrons and scalar relativity (X2C), in x2c-TZVPPall with diffuse s, p and d functions (on H, x2c-TZVPall with a diffuse s). Each electronic state is the lowest found in ωB97X-D3(BJ), and the other methods start from it. Open shells are unrestricted, and so is a singlet where that was found to lower it. The main method is ωB97M-V, whose VV10 term is added after convergence, and B2GP-PLYP is a double hybrid. Each species has the spin that is lowest in ωB97M-V, unless all three other functionals put another lower. PBE0, and r²SCAN more so, tend to spread a hole or an extra electron too widely, which makes such ions too stable. An anion counts only if it holds its electron, in ωB97M-V and at its own structure, since the energy of one that doesn't depends on the basis.", "CCSD(T)": "On BHandHLYP's determinant of the same state, in x2c-QZVPPall with diffuse s to f functions (on H, x2c-TZVPPall with diffuse s and p). The empty orbitals are cut to the natural ones with fillings over about 10⁻⁴, and MP2 adds the rest. The valence is correlated, with the outer core of groups 1 to 12 and the filled d shell of groups 13 and 14. It isn't extrapolated to a complete basis.", "shared_terms": "Every method's value includes the same spin–orbit shift, from two-component X2C with Boettger's screening, in a split-valence basis, with 30% exact and 70% non-collinear Slater exchange, whose spin part is scaled where a transition metal's spin would otherwise change. In tests that scaling itself lowered a state by up to 0.14 eV (2% of an ionisation energy), and which states had it isn't recorded. The shift can also miss much of a degenerate level's lowering, which matters most in small radicals of heavy metals. Adiabatic values and thresholds are for 0 K, with the same unscaled zero-point energies. Vertical ones have none. An affinity is positive where the anion lies below the neutral.", "neutrals_whose_search_was_refined_in_PBE0-D3(BJ)_in_dft": ["Pd(PMe3)", "PMe3"]}, "checks_against_measurements": ["On 24 measured vertical ionisation energies of transition metals' compounds (d⁰ and d¹⁰ halides and oxides, metallocenes and two carbonyls), ωB97M-V is off by a mean of 0.22 eV (2.3%), which passes the limit of 5% that was set beforehand, as do its trends. It had no case like this one, so this counts as unchecked.", "On 23 measured adiabatic ionisation energies of transition metals' compounds (small oxides, carbonyls, Cp compounds and three monofluorides), ωB97M-V is off by a mean of 0.22 eV (2.9%), which passes the limit of 5% that was set beforehand, as do its trends. It had no case like this one, so this counts as unchecked.", "On 16 measured thresholds of dissociative ionisation (of halomethanes, three hydrides and three carbonyls), ωB97M-V is off by a mean of 0.25 eV (2.1%), which passes the limit of 3% that was set beforehand, as do its trends. It had no case like this one, so this counts as unchecked.", "Vertical affinities and the other thresholds have no check of their own."], "check_of_the_search": "120 of these molecules, of up to 25 atoms, were drawn at random and calculated again from other starts, with twice the search. Of 63 main-group ones, 59 kept their ionisation energies and adiabatic affinity within 0.05 eV (about 0.5% of an ionisation energy), and in 1 a value changed by over 0.2 eV or only one search found the ion. Of 57 with a transition metal, 54 kept their ionisation energies and adiabatic affinity within 0.05 eV (about 0.5% of an ionisation energy), and in none a value changed by over 0.2 eV or only one search found the ion.", "check_in_a_second_code": "Psi4 1.11 repeated ωB97M-V's single points for 56 small molecules drawn at random, from its own first guess and with no search for the electronic state. Of 99 adiabatic ionisation energies and affinities, 88 agree within 0.02 eV (about 0.2% of an ionisation energy, or 1% of an affinity), and 9 differ by over 0.1 eV. In 8 of those Psi4's total energies are the higher, as they would be if it stopped in a higher state. The median difference is 0.3 meV. ", "doubts": ["Some of these results are doubtful; see the notes after them."], "ionisation": {"vertical_ionisation_energy": {"eV": {"ωB97M-V": 6.78, "PBE0-D3(BJ)": 6.76, "r²SCAN-D4": 6.85, "B2GP-PLYP-D3(BJ)": 7.03, "CCSD(T)": 7.01}, "agreement": "They agree on its sign, and span 0.27 eV (4% of ωB97M-V's).", "of_which_eV": {"spin–orbit": -0.01}}, "adiabatic_ionisation_energy": {"eV": {"ωB97M-V": 6.59, "PBE0-D3(BJ)": 6.57, "r²SCAN-D4": 6.67, "B2GP-PLYP-D3(BJ)": 6.85, "CCSD(T)": 6.85}, "agreement": "They agree on its sign, and span 0.28 eV (4% of ωB97M-V's).", "of_which_eV": {"zero-point": 0.01, "spin–orbit": -0.02}}, "the_ion's_relaxation_from_the_neutral's_structure_in_ωB97M-V_eV": -0.19, "the_orbital_that_is_emptied_in_ωB97M-V": {"percent_on": {"Pd 4d": 55, "P 3p": 23, "Pd 5s": 9, "beyond the free atoms' filled and partly filled shells": 6}, "rms_radius_Å": 1.6, "without_that_electron_it_is_a": "doublet"}}, "attachment": {"notes": ["At the neutral's structure, Pd(PMe3)⁻ isn't bound in these calculations, so no vertical affinity is given.", "The lowest form found of Pd(PMe3)⁻ doesn't hold its electron in ωB97M-V."]}, "breaking": {"a_threshold_is": "The least energy that an electron has to bring, for two parts at rest in their lowest forms. An ion can appear later than that, since no barrier or rate of breaking is calculated, and attachment happens only at the molecule's resonances, which aren't calculated either. A negative threshold means that the step gives out energy. To break a bond into neutrals or an ion pair, an electron usually has to excite the molecule first, which can take several eV more than the energy given. Only the breaks that are listed were calculated, and another, such as one within a ligand or the loss of H2 or HX, may need less.", "breaks": [{"parts": [{"species": "Pd", "name": "palladium atom", "spins": {"Pd": "singlet", "Pd⁺": "doublet", "Pd⁻": "doublet"}, "in_ωB97M-V_eV": {"adiabatic ionisation energy": 8.28, "adiabatic electron affinity": 0.2}}, {"species": "PMe3", "name": "trimethylphosphine", "spins": {"PMe3": "singlet", "PMe3⁺": "doublet"}, "in_ωB97M-V_eV": {"adiabatic ionisation energy": 7.79}, "notes": ["No form of PMe3⁻ was found that holds its electron and lies less than 1 eV above PMe3, in ωB97X-D3(BJ) and without zero-point energy."]}], "thresholds": [{"bond dissociation energy at 0 K": "Pd(PMe3) → Pd + PMe3", "eV": {"ωB97M-V": 1.73, "PBE0-D3(BJ)": 2.11, "r²SCAN-D4": 2.48, "B2GP-PLYP-D3(BJ)": 2.23, "CCSD(T)": 2.16}, "agreement": "They agree on its sign, and span 0.75 eV (43% of ωB97M-V's).", "of_which_eV": {"zero-point": -0.05, "spin–orbit": 0.01}}, {"dissociative ionisation": "e⁻ + Pd(PMe3) → Pd⁺ + PMe3 + 2 e⁻", "eV": {"ωB97M-V": 10.01, "PBE0-D3(BJ)": 10.39, "r²SCAN-D4": 10.8, "B2GP-PLYP-D3(BJ)": 10.55, "CCSD(T)": 10.39}, "agreement": "They agree on its sign, and span 0.79 eV (8% of ωB97M-V's).", "of_which_eV": {"zero-point": -0.05, "spin–orbit": -0.15}, "dissociation_energy_of_Pd(PMe3)⁺_into_these_in_ωB97M-V_eV": 3.43}, {"dissociative ionisation": "e⁻ + Pd(PMe3) → Pd + PMe3⁺ + 2 e⁻", "eV": {"ωB97M-V": 9.52, "PBE0-D3(BJ)": 9.68, "r²SCAN-D4": 9.99, "B2GP-PLYP-D3(BJ)": 9.91, "CCSD(T)": 10.01}, "agreement": "They agree on its sign, and span 0.49 eV (5% of ωB97M-V's).", "of_which_eV": {"zero-point": -0.06, "spin–orbit": 0.01}, "dissociation_energy_of_Pd(PMe3)⁺_into_these_in_ωB97M-V_eV": 2.94}, {"dissociative attachment": "e⁻ + Pd(PMe3) → Pd⁻ + PMe3", "eV": {"ωB97M-V": 1.53, "PBE0-D3(BJ)": 1.53, "r²SCAN-D4": 1.7, "B2GP-PLYP-D3(BJ)": 1.78, "CCSD(T)": 1.62}, "agreement": "They agree on its sign, and span 0.25 eV (16% of ωB97M-V's).", "of_which_eV": {"zero-point": -0.05, "spin–orbit": 0.01}}, {"ion pair": "e⁻ + Pd(PMe3) → Pd⁻ + PMe3⁺ + e⁻", "eV": {"ωB97M-V": 9.32, "PBE0-D3(BJ)": 9.11, "r²SCAN-D4": 9.21, "B2GP-PLYP-D3(BJ)": 9.46, "CCSD(T)": 9.47}, "agreement": "They agree on its sign, and span 0.36 eV (4% of ωB97M-V's).", "of_which_eV": {"zero-point": -0.06, "spin–orbit": 0.01}}]}], "notes": ["In ωB97M-V the lowest dissociative ionisation here is e⁻ + Pd(PMe3) → Pd + PMe3⁺ + 2 e⁻, at 9.52 eV. It's the lowest in the other methods too."]}, "structures": [{"species": "Pd(PMe3)", "spin": "singlet", "in_ωB97X-D3(BJ)": {"parts": [{"part": "Pd", "count": 1, "Hirshfeld_charge_e": 0.0}, {"part": "PMe3", "count": 1, "distances_Å": {"Pd–P": 2.172}, "Hirshfeld_charge_e": 0.0}], "zero_point_energy_eV": 3.135, "atoms_Å": "Pd 0.000 0.000 0.000; C -0.549 3.360 -0.310; P 0.649 1.998 -0.549; C 2.111 2.669 0.322; C 1.133 2.269 -2.293; H -0.838 3.407 0.750; H -0.126 4.331 -0.617; H -1.455 3.155 -0.900; H 2.971 2.005 0.152; H 2.359 3.685 -0.027; H 1.910 2.694 1.403; H 1.446 3.311 -2.469; H 0.283 2.028 -2.947; H 1.961 1.592 -2.549"}}, {"species": "Pd(PMe3)⁺", "spin": "doublet", "⟨S²⟩_in_ωB97M-V": 0.75, "starts_relaxed": {"by the learned potential": 14, "by DFT": 2}, "in_ωB97X-D3(BJ)": {"parts": [{"part": "Pd", "count": 1, "Hirshfeld_charge_e": 0.52, "Hirshfeld_spin": 0.8}, {"part": "PMe3", "count": 1, "distances_Å": {"Pd–P": 2.246}, "Hirshfeld_charge_e": 0.48, "Hirshfeld_spin": 0.21}], "zero_point_energy_eV": 3.142, "atoms_Å": "Pd 0.000 0.000 0.000; C -0.679 3.287 -0.268; P 0.615 2.075 -0.602; C 2.087 2.627 0.283; C 0.992 2.185 -2.363; H -0.913 3.301 0.806; H -0.341 4.289 -0.576; H -1.589 3.028 -0.828; H 2.928 1.950 0.072; H 2.356 3.645 -0.039; H 1.895 2.631 1.366; H 1.288 3.214 -2.618; H 0.107 1.909 -2.954; H 1.816 1.501 -2.613"}}], "notes_on_the_results": {"doubts": ["ωB97M-V is 0.49 eV from CCSD(T) for e⁻ + Pd(PMe3) → Pd + PMe3⁺ + 2 e⁻ (and over 0.35 eV for 2 more thresholds), so the main value is unsure."]}, "run_times": ["ωB97X-D3(BJ) relaxations of a neutral species, with its vibrations, and its single points in four functionals and with spin–orbit coupling, and its ions at that structure, its Hartree–Fock orbitals and its dipole in small fields, in PySCF (14 atoms): 354 s on 8 vCPUs (AMD EPYC).", "CCSD(T) in a quadruple-zeta basis, in PySCF, 3 runs (14 atoms): 507 to 3,185 s each on 16 vCPUs (AMD EPYC, Intel Xeon).", "search over the ions' shapes, conformers and spins, with the learned potential OrbMol-v2, 2 runs (13 to 14 atoms): 29 to 31 s each on 4 vCPUs (AMD EPYC).", "ωB97X-D3(BJ) relaxations of a cation, with its vibrations, and its single points in four functionals and with spin–orbit coupling, in PySCF (14 atoms): 399 s on 8 vCPUs (AMD EPYC).", "ωB97X-D3(BJ) relaxations of an anion, in PySCF (14 atoms): 478 s on 8 vCPUs (AMD EPYC).", "ωB97X-D3(BJ) relaxations of a neutral species, with its vibrations, and its single points in four functionals and with spin–orbit coupling, and its ions at that structure, its Hartree–Fock orbitals and its dipole in small fields, in PySCF, 2 runs (1 to 13 atoms): 61 to 248 s each on 4 vCPUs (AMD EPYC).", "CCSD(T) in a quadruple-zeta basis, in PySCF, 3 runs (1 atoms): 18 to 28 s each on 4 vCPUs (AMD EPYC).", "ωB97X-D3(BJ) relaxations of a cation, with its vibrations, and its single points in four functionals and with spin–orbit coupling, in PySCF, 2 runs (1 to 13 atoms): 54 to 298 s each on 4 vCPUs (AMD EPYC).", "ωB97X-D3(BJ) relaxations of an anion, with its vibrations, and its single points in four functionals and with spin–orbit coupling, in PySCF (1 atoms): 40 s on 4 vCPUs (AMD EPYC).", "CCSD(T) in a quadruple-zeta basis, in PySCF, 2 runs (13 atoms): 243 to 280 s each on 8 vCPUs (AMD EPYC).", "ωB97X-D3(BJ) relaxations of an anion, in PySCF (13 atoms): 48 s on 4 vCPUs (AMD EPYC)."]}